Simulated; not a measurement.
{"formula": "YTiGe3", "space_group": "P6_3/mmc", "property": "orbital make-up of the electronic states", "method": {"name": "r²SCAN, with Löwdin's projections of the states", "program": "our DFT code", "known_error": "In our tests on 61 crystals, our DFT code and VASP agreed within 0.05 eV on a centre and 1 point on a share nine times in ten, but another choice of orbitals often changes a share by 10 to 60% of itself, and typically moves a centre by 0.1 eV, or by 0.3 for an early metal's d and 0.7 for a metal's p."}, "notes": ["Our DFT code projects the states on free atoms' orbitals, made orthogonal by Löwdin's method, and our own script averages over energy, so counts and shares are approximate.", "A shell's centre is the mean energy of the middle 80% of its filled states, over all its element's atoms, and its marks are the means around their 10% and 90% points. Its count includes its share of the bonds, so a formally empty shell has one too.", "Energies are from the Fermi level, and states are counted down to −17 eV. A shell may have gaps between its marks, so its centre is a mean and needn't be a level. Weight in a distant band can pull a mark far out, and the centre too.", "Densities of states are of both spins, and are converged to about 5%, except beside narrow peaks and in dips. Those at the Fermi level are averaged over about 0.1 eV, so beside a steep edge they take in its tail.", "The rest of the states lies in shells that aren't named, such as most elements' outer s, or in no orbital, as between the atoms. Most metals' empty p shells aren't projected on, so their neighbours' counts and shares take in part of that weight.", "The d shell of Y is wide enough to take in part of the neighbours' states, so its weight in the filled states and at the Fermi level can be too high."], "structure": {"cell": {"a": 6.188, "c": 5.813}, "sites": [["Y", "2c", "1/3", "2/3", 0.25], ["Ti", "2a", 0, 0, 0], ["Ge", "6h", 0.8017, 0.6034, 0.25]], "relaxed_in": "r²SCAN", "starting_structure": "a calculated one from the Alexandria database"}, "values": {"filled_shells": {"Y 4d": {"electrons_per_atom": 2.0, "centre_eV": -3.29, "lower_mark_eV": -8.9, "upper_mark_eV": -0.9}, "Ti 3d": {"electrons_per_atom": 3.1, "centre_eV": -2.03, "lower_mark_eV": -5.4, "upper_mark_eV": -0.7}, "Ge 4s": {"electrons_per_atom": 1.4, "centre_eV": -9.1, "lower_mark_eV": -11.9, "upper_mark_eV": -5.4}, "Ge 4p": {"electrons_per_atom": 2.9, "centre_eV": -3.42, "lower_mark_eV": -7.8, "upper_mark_eV": -1.2}}, "states_at_the_fermi_level_per_eV_per_atom": 0.24, "mean_states_per_eV_per_atom_in_ranges_from_the_fermi_level": {"−1.5 to 0 eV": 0.46, "−0.3 to 0 eV": 0.19, "0 to 0.3 eV": 0.31, "0 to 1.5 eV": 0.51}, "shares_at_the_fermi_level_percent": {"Ti 3d": 45, "Ge 4p": 29, "Y 4d": 17, "Ge 4s": 5, "the rest": 5}, "states_at_the_fermi_level_per_eV_per_atom_of_its_element": {"Y 4d": 0.2, "Ti 3d": 0.55, "Ge 4s": 0.019, "Ge 4p": 0.12}}, "ground_state": {"method": "r²SCAN", "program": "our DFT code", "energy_above_hull_meV_per_atom": 34, "magnetic_order": "none"}, "notes_on_the_results": {"notes": ["Within 1.5 eV of the Fermi level the density of states, per eV and atom and averaged over about 0.1 eV, is highest (0.93) at +1.45 eV. Within 1.5 eV of the Fermi level it is lowest (0.15) at −0.45 eV."]}, "run_times": {"this_property": ["Our DFT code, r²SCAN single point with density of states (10 atoms, 294 k-points, 12×12×12 k-mesh for the density of states): 14 s on 16 vCPUs (AMD EPYC)."]}}